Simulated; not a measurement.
{"formula": "Sr2In2O5", "space_group": "Ima2", "property": "core-level binding energy in X-ray photoemission", "of": {"line": "Sr 3d5/2"}, "method": {"name": "HSE06 without the valence electrons' spin–orbit coupling, with a core electron taken out of one atom in a supercell of 72 atoms, and the valence electrons relaxed (ΔSCF)", "program": "dft", "known_error": "In our tests without moments, this calculation in HSE06 put 15 measured lines of elements past Ti too low by 0.4 to 2.8 eV, so only differences between one element's crystals should be set against measurements."}, "notes": ["The hole leaves the supercell charged. The DFT code adds 0.43 eV for its periodic images, with the electrons' permittivity of 3.8 to 4.0 that it gives in r²SCAN.", "Counted from the valence band's top, an energy tells as much of that top as of the atom's charge, and a spectrum that is counted from the Fermi level would lie higher.", "The energies are the calculation's own, with no measured line to set their scale. In the supercell, the DFT code's search for a lower state of the electrons was off. Satellites, vibrations and surfaces are left out.", "The remaining notes are on the crystal's structure and ground state.", "The gap of an oxide of Zn, Cd, In or tetravalent Sn in r²SCAN is often half the real one."], "structure": {"cell": {"a": 15.862, "b": 6.066, "c": 5.837}, "sites": [["Sr", "8c", 0.107, 0.025, 0], ["In", "4a", 0, 0, 0.4866], ["In", "4b", 0.25, 0.5634, 0.028], ["O", "4b", 0.25, 0.6178, 0.3858], ["O", "8c", 0.0161, 0.7442, 0.2403], ["O", "8c", 0.1385, 0.0782, 0.4436]], "relaxed_in": "r²SCAN", "starting_structure": "a measured one from the Crystallography Open Database"}, "values": {"binding_energy_from_the_valence_band_top_eV": 130.45, "counted_from": "the valence band's top"}, "ground_state": {"method": "r²SCAN", "program": "dft", "energy_above_hull_meV_per_atom": 46, "magnetic_order": "none"}, "notes_on_the_results": {"notes": ["The same calculation in plain r²SCAN gives 132.38 eV. Part of that difference is the core's own, and alike in all of the element's crystals."]}, "run_times": {"this_property": ["HSE06 single point (18 atoms, 32 k-points): 19 s on 16 vCPUs (AMD EPYC).", "r²SCAN DFPT permittivity and Born charges with their ground state (18 atoms, 64 k-points, 64-point k-mesh for the density and further k-points of its own for the field's response): 40 s on 16 vCPUs (AMD EPYC).", "pydefect, image-charge correction: 1 s on 4 vCPUs (AMD EPYC).", "HSE06 ΔSCF core-level binding energy from a ground state and a spin-polarised core-hole run (72 atoms, 8 k-points): 31 min on 32 vCPUs (Intel Xeon).", "r²SCAN single point (18 atoms, 32 k-points): 13 s on 4 vCPUs (Intel Xeon).", "r²SCAN ΔSCF core-level binding energy from a ground state and a spin-polarised core-hole run (72 atoms, 8 k-points): 68 s on 16 vCPUs (AMD EPYC).", "Together these used 17 vCPU-hours."]}}